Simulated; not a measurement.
{"formula": "Sr2AgCuF8", "space_group": "P-1", "property": "relaxed structure and formation energy", "method": {"name": "r²SCAN+U (U = 3 eV on Cu)", "program": "dft", "known_error": "On oxides, oxysalts and halides of mono- and divalent Cu in our tests, each left out of the fit of its elements' energies, it missed measured formation enthalpies by 0.02 eV per atom on average. Its competing phases and elements may have used one too. Put on one zero, their energies agreed within 0.13 meV per atom in nine of ten, but about one magnetic run in fifty ended in another state."}, "notes": ["A learned potential took the relaxation's first steps, and DFT finished it. No distortion of lower symmetry was looked for, except any that an order of spins or orbitals brings, so the crystal may be unstable against one.", "The hull is built from a list of measured and predicted phases of these elements, in the same method. Most of those were relaxed by a learned potential and then loosely by DFT, which in a few left the potential's cell as it was.", "The energies of the metals with a U, and of O₂, F₂ and Cl₂, each have a shift that is fitted to measured formation enthalpies.", "A label such as F1 counts that element's sites, in the structure's order.", "Our list of phases has no other structure of this formula, so none was compared.", "r²SCAN+U can choose the wrong magnetic order, or give one to a crystal that really has none.", "Where Cu is beyond divalent, the gap and the moments can be false: r²SCAN with a U gave both to LaCuO₃, whose films are paramagnetic metals (Wang et al., arXiv:2504.07369, 2025)."], "caution": "Some of these results are doubtful; see the notes after them.", "structure": {"cell": {"a": 4.122, "b": 5.453, "c": 8.227, "alpha": 81.51, "beta": 88.26, "gamma": 81.3}, "sites": [["Ag", "1a", 0, 0, 0], ["Sr", "2i", 0.497, 0.4894, 0.2551], ["Cu", "1b", 0, 0, 0.5], ["F", "2i", 0.0574, 0.2559, 0.7877], ["F", "2i", 0.0584, 0.2185, 0.3031], ["F", "2i", 0.3867, 0.7703, 0.4691], ["F", "2i", 0.4348, 0.7568, 0.974]], "relaxed_in": "r²SCAN+U (U = 3 eV on Cu)", "before_relaxation": {"source": "a calculated one from the Alexandria database", "space_group": "P-1", "cell": {"a": 4.21, "b": 5.562, "c": 8.405, "alpha": 80.79, "beta": 87.72, "gamma": 80.64}, "sites": [["Ag", "1a", 0, 0, 0], ["Sr", "2i", 0.4963, 0.4887, 0.2547], ["Cu", "1b", 0, 0, 0.5], ["F", "2i", 0.0589, 0.2654, 0.7918], ["F", "2i", 0.0625, 0.2182, 0.3055], ["F", "2i", 0.3776, 0.7646, 0.4684], ["F", "2i", 0.4309, 0.7533, 0.9718]]}}, "values": {"formation_energy_eV_per_atom": -2.915, "energy_above_hull_meV_per_atom": 33, "band_gap_eV": 1.33, "gap_is_direct": false, "least_direct_gap_eV": 1.99, "density_g_per_cm3": 4.58, "volume_Å3_per_atom": 15.06, "magnetic_order": "ferrimagnetic", "kind_of_order_is_decided_in_this_method": false, "net_moment_μB_per_formula_unit": 0.0, "dimensions_of_bonding": 3, "is_polar": false, "nearest_neighbours_Å": {"Cu–F": 1.9, "Ag–F": 2.09, "Sr–F": 2.45}, "neighbours": {"Ag": "8 F (4 at 2.09 to 2.10 and 4 at 2.88 to 2.95 Å) [AgF₄ square, angles 83 to 97°]", "Sr": "8 F at 2.45 to 2.56 Å [SrF₈ cube]", "Cu": "4 F (2 at 1.90 and 2 at 1.91 Å) [CuF₄ square, angles 86 to 94°]", "F1": "1 Ag at 2.10 Å and 2 Sr at 2.45 and 2.49 Å", "F2 and F3": "1 Cu at 1.90 to 1.91 Å and 2 Sr at 2.49 to 2.56 Å", "F4": "2 Ag at 2.09 and 2.88 Å and 2 Sr at 2.46 and 2.54 Å"}, "shortest_distances_of_other_pairs_Å": {"Sr–Cu": 3.53, "Ag–Sr": 3.63}, "lowest_mixture_of_other_formulas": [{"formula": "SrAgF4", "space_group": "I4/mcm", "share_of_atoms": 0.5, "formation_energy_eV_per_atom": -2.813, "structure_is_by_analogy": true}, {"formula": "SrCuF4", "space_group": "I4/mcm", "share_of_atoms": 0.5, "formation_energy_eV_per_atom": -3.081, "structure_is_from": "the Materials Project"}], "energy_above_that_mixture_meV_per_atom": 33}, "notes_on_the_results": {"notes": ["The lowest orders that were compared lie within 1 meV per magnetic atom of each other, so in this method the crystal would order only below about 10 K, if at all, unless other pairs of spins couple more strongly.", "The formation energy is relative to fcc Ag, fcc Sr (ferromagnetic in r²SCAN, unlike the real metal; the moments lower it by about 8 meV per atom), Cu's fitted energy and F₂'s fitted energy.", "The magnetic order is undecided, since the lowest states are too close to rank with confidence.", "Occupations of the d shells' natural orbitals, out of 1 for each spin, with U = 3 eV on Cu: Cu, majority 1.00 × 2, 0.99 × 2, 0.98 and minority 1.00 × 2, 0.99, 0.98, 0.24.", "The electrons with a U may settle in several states, and this is the lowest that a search found in this cell.", "The band gap runs from the top of the valence bands at the zone-boundary point k = (0.5, 0, 0.5) in the spin of the positive moments to the bottom of the conduction bands at a point near k = (0.24, 0.29, 0.51) in the other. The least direct gap within one spin lies at Γ. Here k is in the reciprocal axes of the conventional cell.", "The crystal has moments on Ag, which has no U, and in our tests on such compounds the gap in r²SCAN+U was typically a third of HSE06's."]}, "run_times": {"relaxation_and_ground_state": ["The learned potential PET-MAD, first guess at the structure, which DFT may not use (12 atoms): 12 s on 4 vCPUs (AMD EPYC).", "r²SCAN+U single point, 8 runs (12 atoms): from 10 s (30 k-points, spin-polarised, light settings) to 33 s (64 k-points, spin-polarised) on 4 vCPUs (AMD EPYC), summing to 2.4 min.", "r²SCAN+U single point, 13 runs (spin-polarised): from 8 s (24 atoms, 32 k-points, light settings) to 25 s (24 atoms, 108 k-points) on 16 vCPUs (AMD EPYC), summing to 3.3 min.", "r²SCAN+U search for the lowest filling of the orbitals, 2 runs (12 atoms, 18 k-points, spin-polarised, light settings): 14 to 26 s each on 4 vCPUs (AMD EPYC).", "r²SCAN+U relaxation (12 atoms, 64 k-points, spin-polarised, 6 steps): 18 s on 16 vCPUs (AMD EPYC).", "r²SCAN+U single point with band energies, 2 runs (12 atoms, 216 k-points, spin-polarised): 20 s (bands at 52 k-points) and 35 s (bands at 195 k-points) on 16 vCPUs (AMD EPYC).", "Together these used 85 vCPU-minutes."]}}